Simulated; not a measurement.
{"formula": "Sc2Ru5GaB2", "space_group": "P4/mbm", "property": "optical response and colour of a metal", "method": {"name": "r²SCAN", "program": "dft", "known_error": "In our tests on 21 metals, its reflectance near 633 nm missed the measured one by 4 percentage points in the median, but by 19 to 28 in copper, TiN and AuAl₂, and in an earlier test by 38 in VN."}, "notes": ["The spectrum is that of independent particles, without local fields or spin–orbit coupling. The free electrons' damping isn't calculated, but taken as 0.1 eV. The transitions between bands are smeared by 0.1 eV, and their lifetimes, which would smooth peaks and dips, are left out.", "A reflectance is a flat surface's at normal incidence, and the colour is that of its mirror reflection in daylight. They and ε are means over polarisations. The film is free-standing and has that mean ε, and the sunlight is AM1.5G. The sphere is far smaller than the wavelength, and a value for a range is a mean over photon energy. The dip is the lowest clear local minimum from 390 to 750 nm, and its place is only rough.", "The lowest plasmon is taken as the first energy at which ε₁ rises through zero with an ε₂ under 2, or under 5 if that zero is sharp. The strongest peak of energy loss can lie far higher. Over 8 eV ε₁ often grazes zero, so the plasmon can be many eV wide, and another zero could have counted. Its energy hasn't been tested against measurement."], "structure": {"cell": {"a": 9.299, "c": 3.023}, "sites": [["Sc", "4g", 0.1743, 0.6743, 0], ["Ru", "2c", 0, 0.5, 0.5], ["Ru", "8j", 0.0709, 0.2149, 0.5], ["Ga", "2a", 0, 0, 0], ["B", "4g", 0.3745, 0.8745, 0]], "relaxed_in": "r²SCAN", "starting_structure": "a calculated one from the Alexandria database"}, "values": {"unscreened_plasma_energy_of_free_electrons_eV": 3.77, "least_unscreened_plasma_energy_over_polarisations_eV": 2.31, "polarisation_of_plasmon_and_onset": "along c", "lowest_plasmon_eV": 21.7, "interband_onset_eV": null, "reflectance_percent": {"450 nm": 42, "550 nm": 37, "633 nm": 48, "650 nm": 49}, "permittivity_at_633_nm": {"ε1": -0.23, "ε2": 12}, "dip_in_reflectance": {"wavelength_nm": 540, "reflectance_percent": 37}, "interband_ε2": {"0.5 eV": 86, "0.75 eV": 51, "1 eV": 45, "1.25 eV": 21, "1.5 eV": 16, "2 eV": 12, "3 eV": 18, "5 eV": 11}, "plasmonic_quality_−ε1/ε2_at_633_nm": 0.02, "colour_CIELAB": {"L*": 69, "a*": 9, "b*": -3, "C*": 10}, "sunlight_absorbed_by_an_opaque_piece_percent": 43, "daylight_through_a_10_nm_film_percent": 38, "width_of_hyperbolic_range_eV": 0.0, "absorption_of_a_small_sphere_in_water_um2_per_um3": {"400 to 700 nm": 13, "700 to 1350 nm": 6.8}, "mean_interband_ε2_from_800_to_2500_nm": 41}, "ground_state": {"method": "r²SCAN", "program": "dft", "energy_above_hull_meV_per_atom": 0, "magnetic_order": "none"}, "notes_on_the_results": {"notes": ["The free electrons' plasma energy is 3.77 eV (2.3 across c and 5.7 along c). The plasmon is given for light polarised along c, where the crystal conducts best. That polarisation's ε₁ first rises through zero at 1.59 eV, but with an ε₂ of 11 that is too damped to count as a plasmon. The lowest zero that is sharp, or has little loss, is the plasmon at 21.70 eV.", "Up to 8 eV, the mean ε₂ of the transitions between bands has a local peak of 20 at 3.2 eV. For light polarised along c, the ε₂ of the transitions between bands is already over 1 at 0.3 eV, the lowest energy that is looked at, so no onset is given. A clear window, in which it stays under 1 just above the plasmon, is looked for only where the plasmon lies under 5 eV.", "At 633 nm, by axis, ε is −3.2 + 12i across c and 5.6 + 12i along c. Depending on the polarisation, it reflects 52% across c and 39% along c, a contrast of 13 points.", "Between 0.5 and 5 eV, a small sphere of it in water absorbs with its most prominent peak at 2.12 eV, where its cross-section for each volume is 17 μm² per μm³ and ε is 0.28 + 9.3i for the polarisation that absorbs most. By 5 eV that cross-section has risen further, to 46. The sphere's plasmon needs ε₁ near −3.5 and a small ε₂.", "From 3.77 eV to 4.29 eV, ε₁ is negative for one polarisation and positive for another, and that is the widest of several such stretches. But to count as hyperbolic it has to be larger in size than ε₂ in both, and no such range is 0.05 eV wide. Within that stretch it comes nearest at 4.12 eV, where ε is 1.4 + 14i across c and −2.9 + 15i along c."]}, "run_times": {"this_property": ["r²SCAN single point with independent-particle optics (20 atoms, 224 k-points, 112-point k-mesh for the optics, 276 bands, k·p interpolation between the k-points): 4.0 min on 4 vCPUs (AMD EPYC)."]}}